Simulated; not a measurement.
{"formula": "Sr2Hf3O8", "space_group": "C2/m", "property": "spin–orbit splittings at the band edges", "method": {"name": "r²SCAN with spin–orbit coupling", "program": "dft", "known_error": "In our tests on 11 semiconductors with no atom heavier than tellurium, r²SCAN's split-off energies were typically 5% under the measured ones (in Carrier and Wei, arXiv:cond-mat/0403409), while its gaps are usually too narrow, and its spin splittings have had only one test against measurement (Sakano et al., arXiv:1205.3005)."}, "notes": ["The bands, and so the gap, were made self-consistent with spin–orbit coupling, with no atom moved.", "The crystal has an inversion, which with time reversal keeps every level twofold, so no band's spins are split.", "Coordinates of k are in the reciprocal axes of the conventional cell.", "The remaining notes are on the crystal's structure and ground state.", "The gap in r²SCAN is typically 20 to 30% too narrow, by our tests."], "values": {"r²SCAN_gap_without_the_coupling_eV": 4.85, "r²SCAN_gap_with_the_coupling_eV": 4.85, "valence_top_at": "near k = (0, 0.48, 0.5)", "conduction_bottom_at": "zone-boundary point k = (0, 0, 0.5)", "valence_spin_splitting_meV": 0, "valence_spin_splitting_coefficient_α_eV_Å": 0, "conduction_spin_splitting_meV": 0, "conduction_spin_splitting_coefficient_α_eV_Å": 0}, "structure": {"cell": {"a": 11.861, "b": 6.515, "c": 5.451, "beta": 110.73}, "sites": [["Sr", "4i", 0.2799, 0, 0.8408], ["Hf", "2a", 0, 0, 0], ["Hf", "4h", 0, 0.2629, 0.5], ["O", "4i", 0.0961, 0, 0.4073], ["O", "4i", 0.3968, 0, 0.5441], ["O", "8j", 0.1027, 0.2169, 0.8913]], "relaxed_in": "r²SCAN", "starting_structure": "a calculated one from the Alexandria database"}, "ground_state": {"method": "r²SCAN", "program": "dft", "energy_above_hull_meV_per_atom": 69, "magnetic_order": "none"}, "notes_on_the_results": {"notes": ["Without the coupling, neither edge is a threefold level that lies clear of the other bands, so no split-off energy is given."]}, "run_times": {"this_property": ["r²SCAN+SOC single point with band energies (13 atoms, 48 k-points, with a search for the band edges over many further k-points): 2.8 min on 16 vCPUs (AMD EPYC)."]}}